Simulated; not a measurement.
{"series": "Core levels after adsorption of Hf(NEtMe)4 on hydroxylated amorphous oxides", "what_changes": "the oxide", "about": "These values are gathered from the members' own records, and the series may have further members that aren't given here. A pair of members is compared in the methods that have both. The methods disagree on it if two put it in opposite orders, each by more than any stated margin, and it's otherwise too close to tell if one is within that margin. Signs are counted likewise. A percentage is null where the mean size is within the margin. Agreement between methods doesn't show that they're right.", "quantities": [{"quantity": "Hf 4f7/2 binding energy from the clean face's vacuum level, in eV", "methods_and_checks": ["Plane-wave PAW DFT in VASP 6.6.1, as the difference of total energies with and without a core hole, corrected on a surface for the hole's periodic images. Each functional takes the same structure, which r²SCAN+rVV10 in our DFT code relaxed, mostly from a learned potential's proposal. Each element's binding energies are tied to one measured line, so the functionals' agreement on their size shows little, and it's their changes between members that test them. The runs have a frozen core, and on our test molecules r²SCAN's 2p shifts of Al, Si, P and S were on average 6 to 7% larger than all-electron PySCF's, by up to 0.6 eV, and some metals' were off by as large a share or more. A small shift whose initial- and final-state parts nearly cancel can be off by a larger one. A member with unlike atoms of an element gives the sort that its note names. Unless the quantity names an element, that atom can be of another element from one member to the next, as the one that binds comes first. Outside metals each face has its own zero, its vacuum level, so a change of binding energy between faces includes that of their potentials, and spectra wouldn't show it as it stands. Members can differ in their site and coverage, and their own records have the known errors."], "members": [{"member": "amorphous Al₂O₃ with 7.2 OH per nm²", "note": "4f7/2 of Hf in Hf(NEtMe)4, bonded to 4 N, and to O of the surface; its sort is unchecked against measurements", "r²SCAN": 20.88, "HSE06": 20.91, "PBEsol": 20.56}, {"member": "amorphous SiO₂ with 4.1 OH per nm²", "note": "4f7/2 of Hf in Hf(NEtMe)4, bonded to 4 N, and to O of the surface; its sort is unchecked against measurements", "r²SCAN": 20.81, "HSE06": 20.82, "PBEsol": 20.47}, {"member": "amorphous InGaZnO₄ with 6.9 OH per nm²", "note": "4f7/2 of Hf in Hf(NEtMe)4, bonded to 4 N, and to O of the surface; its sort is unchecked against measurements", "r²SCAN": 20.21, "HSE06": 20.23, "PBEsol": 19.85}], "agreement": {"margin": 0.1, "all methods": {"on_each_member's_sign": {"agree": 3, "disagree": 0}, "on_each_pair's_order": {"agree": 2, "disagree": 0, "too_close_to_tell": 1}}, "HSE06 against r²SCAN": {"on_each_member's_sign": {"agree": 3, "disagree": 0}, "on_each_pair's_order": {"agree": 2, "disagree": 0, "too_close_to_tell": 1}, "mean_difference": 0.02, "mean_absolute_difference_as_percent_of_the_mean_size": 0.1, "mean_absolute_difference_in_changes_between_members_as_percent_of_their_mean_size": 3.0}, "PBEsol against r²SCAN": {"on_each_member's_sign": {"agree": 3, "disagree": 0}, "on_each_pair's_order": {"agree": 2, "disagree": 0, "too_close_to_tell": 1}, "mean_difference": -0.34, "mean_absolute_difference_as_percent_of_the_mean_size": 1.6, "mean_absolute_difference_in_changes_between_members_as_percent_of_their_mean_size": 6.0}}}, {"quantity": "shift from free Hf(NEtMe)4's Hf bonded to 4 N, in eV", "methods_and_checks": ["Plane-wave PAW DFT in VASP 6.6.1, as the difference of total energies with and without a core hole, corrected on a surface for the hole's periodic images. Each functional takes the same structure, which r²SCAN+rVV10 in our DFT code relaxed, mostly from a learned potential's proposal. Each element's binding energies are tied to one measured line, so the functionals' agreement on their size shows little, and it's their changes between members that test them. The runs have a frozen core, and on our test molecules r²SCAN's 2p shifts of Al, Si, P and S were on average 6 to 7% larger than all-electron PySCF's, by up to 0.6 eV, and some metals' were off by as large a share or more. A small shift whose initial- and final-state parts nearly cancel can be off by a larger one. A member with unlike atoms of an element gives the sort that its note names. Unless the quantity names an element, that atom can be of another element from one member to the next, as the one that binds comes first. Outside metals each face has its own zero, its vacuum level, so a change of binding energy between faces includes that of their potentials, and spectra wouldn't show it as it stands. Members can differ in their site and coverage, and their own records have the known errors."], "members": [{"member": "amorphous Al₂O₃ with 7.2 OH per nm²", "note": "4f7/2 of Hf in Hf(NEtMe)4, bonded to 4 N, and to O of the surface; counted from free Hf(NEtMe)4's Hf bonded to 4 N; its sort is unchecked against measurements", "r²SCAN": 0.75, "HSE06": 0.78, "PBEsol": 0.7}, {"member": "amorphous SiO₂ with 4.1 OH per nm²", "note": "4f7/2 of Hf in Hf(NEtMe)4, bonded to 4 N, and to O of the surface; counted from free Hf(NEtMe)4's Hf bonded to 4 N; its sort is unchecked against measurements", "r²SCAN": 0.67, "HSE06": 0.7, "PBEsol": 0.61}, {"member": "amorphous InGaZnO₄ with 6.9 OH per nm²", "note": "4f7/2 of Hf in Hf(NEtMe)4, bonded to 4 N, and to O of the surface; counted from free Hf(NEtMe)4's Hf bonded to 4 N; its sort is unchecked against measurements", "r²SCAN": 0.07, "HSE06": 0.11, "PBEsol": -0.01}], "agreement": {"margin": 0.1, "all methods": {"on_each_member's_sign": {"agree": 2, "disagree": 0, "too_close_to_tell": 1}, "on_each_pair's_order": {"agree": 2, "disagree": 0, "too_close_to_tell": 1}}, "HSE06 against r²SCAN": {"on_each_member's_sign": {"agree": 2, "disagree": 0, "too_close_to_tell": 1}, "on_each_pair's_order": {"agree": 2, "disagree": 0, "too_close_to_tell": 1}, "mean_difference": 0.0333, "mean_absolute_difference_as_percent_of_the_mean_size": 6.7, "mean_absolute_difference_in_changes_between_members_as_percent_of_their_mean_size": 1.5}, "PBEsol against r²SCAN": {"on_each_member's_sign": {"agree": 2, "disagree": 0, "too_close_to_tell": 1}, "on_each_pair's_order": {"agree": 2, "disagree": 0, "too_close_to_tell": 1}, "mean_difference": -0.0633, "mean_absolute_difference_as_percent_of_the_mean_size": 12.8, "mean_absolute_difference_in_changes_between_members_as_percent_of_their_mean_size": 4.4}}}, {"quantity": "N 1s binding energy from the clean face's vacuum level, in eV", "methods_and_checks": ["Plane-wave PAW DFT in VASP 6.6.1, as the difference of total energies with and without a core hole, corrected on a surface for the hole's periodic images. Each functional takes the same structure, which r²SCAN+rVV10 in our DFT code relaxed, mostly from a learned potential's proposal. Each element's binding energies are tied to one measured line, so the functionals' agreement on their size shows little, and it's their changes between members that test them. The runs have a frozen core, and on our test molecules r²SCAN's 2p shifts of Al, Si, P and S were on average 6 to 7% larger than all-electron PySCF's, by up to 0.6 eV, and some metals' were off by as large a share or more. A small shift whose initial- and final-state parts nearly cancel can be off by a larger one. A member with unlike atoms of an element gives the sort that its note names. Unless the quantity names an element, that atom can be of another element from one member to the next, as the one that binds comes first. Outside metals each face has its own zero, its vacuum level, so a change of binding energy between faces includes that of their potentials, and spectra wouldn't show it as it stands. Members can differ in their site and coverage, and their own records have the known errors."], "members": [{"member": "amorphous Al₂O₃ with 7.2 OH per nm²", "note": "1s of N in Hf(NEtMe)4, bonded to 2 C and Hf, and to Al of the surface; its sort is unchecked against measurements", "r²SCAN": 403.31, "HSE06": 403.45, "PBEsol": 403.43}, {"member": "amorphous SiO₂ with 4.1 OH per nm²", "note": "1s of N in Hf(NEtMe)4, bonded to 2 C and Hf, and to Si of the surface; its sort is unchecked against measurements", "r²SCAN": 404.45, "HSE06": 404.56, "PBEsol": 404.58}, {"member": "amorphous InGaZnO₄ with 6.9 OH per nm²", "note": "1s of N in Hf(NEtMe)4, bonded to 2 C and Hf, and to Ga of the surface; its sort is unchecked against measurements", "r²SCAN": 403.28, "HSE06": 403.41, "PBEsol": 403.4}], "agreement": {"margin": 0.1, "all methods": {"on_each_member's_sign": {"agree": 3, "disagree": 0}, "on_each_pair's_order": {"agree": 2, "disagree": 0, "too_close_to_tell": 1}}, "HSE06 against r²SCAN": {"on_each_member's_sign": {"agree": 3, "disagree": 0}, "on_each_pair's_order": {"agree": 2, "disagree": 0, "too_close_to_tell": 1}, "mean_difference": 0.127, "mean_absolute_difference_as_percent_of_the_mean_size": 0.0, "mean_absolute_difference_in_changes_between_members_as_percent_of_their_mean_size": 2.6}, "PBEsol against r²SCAN": {"on_each_member's_sign": {"agree": 3, "disagree": 0}, "on_each_pair's_order": {"agree": 2, "disagree": 0, "too_close_to_tell": 1}, "mean_difference": 0.123, "mean_absolute_difference_as_percent_of_the_mean_size": 0.0, "mean_absolute_difference_in_changes_between_members_as_percent_of_their_mean_size": 0.9}}}, {"quantity": "shift from free Hf(NEtMe)4's N bonded to 2 C and Hf, in eV", "methods_and_checks": ["Plane-wave PAW DFT in VASP 6.6.1, as the difference of total energies with and without a core hole, corrected on a surface for the hole's periodic images. Each functional takes the same structure, which r²SCAN+rVV10 in our DFT code relaxed, mostly from a learned potential's proposal. Each element's binding energies are tied to one measured line, so the functionals' agreement on their size shows little, and it's their changes between members that test them. The runs have a frozen core, and on our test molecules r²SCAN's 2p shifts of Al, Si, P and S were on average 6 to 7% larger than all-electron PySCF's, by up to 0.6 eV, and some metals' were off by as large a share or more. A small shift whose initial- and final-state parts nearly cancel can be off by a larger one. A member with unlike atoms of an element gives the sort that its note names. Unless the quantity names an element, that atom can be of another element from one member to the next, as the one that binds comes first. Outside metals each face has its own zero, its vacuum level, so a change of binding energy between faces includes that of their potentials, and spectra wouldn't show it as it stands. Members can differ in their site and coverage, and their own records have the known errors."], "members": [{"member": "amorphous Al₂O₃ with 7.2 OH per nm²", "note": "1s of N in Hf(NEtMe)4, bonded to 2 C and Hf, and to Al of the surface; counted from free Hf(NEtMe)4's N bonded to 2 C and Hf; its sort is unchecked against measurements", "r²SCAN": 0.53, "HSE06": 0.61, "PBEsol": 0.48}, {"member": "amorphous SiO₂ with 4.1 OH per nm²", "note": "1s of N in Hf(NEtMe)4, bonded to 2 C and Hf, and to Si of the surface; counted from free Hf(NEtMe)4's N bonded to 2 C and Hf; its sort is unchecked against measurements", "r²SCAN": 1.68, "HSE06": 1.72, "PBEsol": 1.62}, {"member": "amorphous InGaZnO₄ with 6.9 OH per nm²", "note": "1s of N in Hf(NEtMe)4, bonded to 2 C and Hf, and to Ga of the surface; counted from free Hf(NEtMe)4's N bonded to 2 C and Hf; its sort is unchecked against measurements", "r²SCAN": 0.51, "HSE06": 0.59, "PBEsol": 0.45}], "agreement": {"margin": 0.1, "all methods": {"on_each_member's_sign": {"agree": 3, "disagree": 0}, "on_each_pair's_order": {"agree": 2, "disagree": 0, "too_close_to_tell": 1}}, "HSE06 against r²SCAN": {"on_each_member's_sign": {"agree": 3, "disagree": 0}, "on_each_pair's_order": {"agree": 2, "disagree": 0, "too_close_to_tell": 1}, "mean_difference": 0.0667, "mean_absolute_difference_as_percent_of_the_mean_size": 7.4, "mean_absolute_difference_in_changes_between_members_as_percent_of_their_mean_size": 3.4}, "PBEsol against r²SCAN": {"on_each_member's_sign": {"agree": 3, "disagree": 0}, "on_each_pair's_order": {"agree": 2, "disagree": 0, "too_close_to_tell": 1}, "mean_difference": -0.0567, "mean_absolute_difference_as_percent_of_the_mean_size": 6.2, "mean_absolute_difference_in_changes_between_members_as_percent_of_their_mean_size": 0.9}}}, {"quantity": "C 1s binding energy from the clean face's vacuum level, in eV", "methods_and_checks": ["Plane-wave PAW DFT in VASP 6.6.1, as the difference of total energies with and without a core hole, corrected on a surface for the hole's periodic images. Each functional takes the same structure, which r²SCAN+rVV10 in our DFT code relaxed, mostly from a learned potential's proposal. Each element's binding energies are tied to one measured line, so the functionals' agreement on their size shows little, and it's their changes between members that test them. The runs have a frozen core, and on our test molecules r²SCAN's 2p shifts of Al, Si, P and S were on average 6 to 7% larger than all-electron PySCF's, by up to 0.6 eV, and some metals' were off by as large a share or more. A small shift whose initial- and final-state parts nearly cancel can be off by a larger one. A member with unlike atoms of an element gives the sort that its note names. Unless the quantity names an element, that atom can be of another element from one member to the next, as the one that binds comes first. Outside metals each face has its own zero, its vacuum level, so a change of binding energy between faces includes that of their potentials, and spectra wouldn't show it as it stands. Members can differ in their site and coverage, and their own records have the known errors."], "members": [{"member": "amorphous Al₂O₃ with 7.2 OH per nm²", "note": "1s of C in Hf(NEtMe)4, bonded to 3 H and N; its sort is unchecked against measurements", "r²SCAN": 290.58, "HSE06": 290.61, "PBEsol": 290.54}, {"member": "amorphous SiO₂ with 4.1 OH per nm²", "note": "1s of C in Hf(NEtMe)4, bonded to 3 H and N; its sort is unchecked against measurements", "r²SCAN": 290.85, "HSE06": 290.88, "PBEsol": 290.81}, {"member": "amorphous InGaZnO₄ with 6.9 OH per nm²", "note": "1s of C in Hf(NEtMe)4, bonded to 3 H and N; the mean of 2 at 289.84 and 2 at 290.48 in r²SCAN; its sort is unchecked against measurements", "r²SCAN": 290.16, "HSE06": 290.21, "PBEsol": 290.06}], "agreement": {"margin": 0.1, "all methods": {"on_each_member's_sign": {"agree": 3, "disagree": 0}, "on_each_pair's_order": {"agree": 3, "disagree": 0}}, "HSE06 against r²SCAN": {"on_each_member's_sign": {"agree": 3, "disagree": 0}, "on_each_pair's_order": {"agree": 3, "disagree": 0}, "mean_difference": 0.0367, "mean_absolute_difference_as_percent_of_the_mean_size": 0.0, "mean_absolute_difference_in_changes_between_members_as_percent_of_their_mean_size": 2.9}, "PBEsol against r²SCAN": {"on_each_member's_sign": {"agree": 3, "disagree": 0}, "on_each_pair's_order": {"agree": 3, "disagree": 0}, "mean_difference": -0.06, "mean_absolute_difference_as_percent_of_the_mean_size": 0.0, "mean_absolute_difference_in_changes_between_members_as_percent_of_their_mean_size": 8.7}}}, {"quantity": "shift from free Hf(NEtMe)4's C bonded to 3 H and N, in eV", "methods_and_checks": ["Plane-wave PAW DFT in VASP 6.6.1, as the difference of total energies with and without a core hole, corrected on a surface for the hole's periodic images. Each functional takes the same structure, which r²SCAN+rVV10 in our DFT code relaxed, mostly from a learned potential's proposal. Each element's binding energies are tied to one measured line, so the functionals' agreement on their size shows little, and it's their changes between members that test them. The runs have a frozen core, and on our test molecules r²SCAN's 2p shifts of Al, Si, P and S were on average 6 to 7% larger than all-electron PySCF's, by up to 0.6 eV, and some metals' were off by as large a share or more. A small shift whose initial- and final-state parts nearly cancel can be off by a larger one. A member with unlike atoms of an element gives the sort that its note names. Unless the quantity names an element, that atom can be of another element from one member to the next, as the one that binds comes first. Outside metals each face has its own zero, its vacuum level, so a change of binding energy between faces includes that of their potentials, and spectra wouldn't show it as it stands. Members can differ in their site and coverage, and their own records have the known errors."], "members": [{"member": "amorphous Al₂O₃ with 7.2 OH per nm²", "note": "1s of C in Hf(NEtMe)4, bonded to 3 H and N; counted from free Hf(NEtMe)4's C bonded to 3 H and N (the mean of 4 such atoms, at 290.79 eV in r²SCAN, which lie from 290.73 to 290.92); its sort is unchecked against measurements", "r²SCAN": -0.21, "HSE06": -0.2, "PBEsol": -0.22}, {"member": "amorphous SiO₂ with 4.1 OH per nm²", "note": "1s of C in Hf(NEtMe)4, bonded to 3 H and N; counted from free Hf(NEtMe)4's C bonded to 3 H and N (the mean of 4 such atoms, at 290.79 eV in r²SCAN, which lie from 290.73 to 290.92); its sort is unchecked against measurements", "r²SCAN": 0.07, "HSE06": 0.07, "PBEsol": 0.05}, {"member": "amorphous InGaZnO₄ with 6.9 OH per nm²", "note": "1s of C in Hf(NEtMe)4, bonded to 3 H and N; the mean of 2 at -0.94 and 2 at -0.31 in r²SCAN; counted from free Hf(NEtMe)4's C bonded to 3 H and N (the mean of 4 such atoms, at 290.79 eV in r²SCAN, which lie from 290.73 to 290.92); its sort is unchecked against measurements", "r²SCAN": -0.63, "HSE06": -0.6, "PBEsol": -0.7}], "agreement": {"margin": 0.1, "all methods": {"on_each_member's_sign": {"agree": 2, "disagree": 0, "too_close_to_tell": 1}, "on_each_pair's_order": {"agree": 3, "disagree": 0}}, "HSE06 against r²SCAN": {"on_each_member's_sign": {"agree": 2, "disagree": 0, "too_close_to_tell": 1}, "on_each_pair's_order": {"agree": 3, "disagree": 0}, "mean_difference": 0.0133, "mean_absolute_difference_as_percent_of_the_mean_size": 4.4, "mean_absolute_difference_in_changes_between_members_as_percent_of_their_mean_size": 4.3}, "PBEsol against r²SCAN": {"on_each_member's_sign": {"agree": 2, "disagree": 0, "too_close_to_tell": 1}, "on_each_pair's_order": {"agree": 3, "disagree": 0}, "mean_difference": -0.0333, "mean_absolute_difference_as_percent_of_the_mean_size": 11.0, "mean_absolute_difference_in_changes_between_members_as_percent_of_their_mean_size": 8.6}}}, {"quantity": "shift from free Hf(NEtMe)4's C bonded to 2 H, N and C, in eV", "methods_and_checks": ["Plane-wave PAW DFT in VASP 6.6.1, as the difference of total energies with and without a core hole, corrected on a surface for the hole's periodic images. Each functional takes the same structure, which r²SCAN+rVV10 in our DFT code relaxed, mostly from a learned potential's proposal. Each element's binding energies are tied to one measured line, so the functionals' agreement on their size shows little, and it's their changes between members that test them. The runs have a frozen core, and on our test molecules r²SCAN's 2p shifts of Al, Si, P and S were on average 6 to 7% larger than all-electron PySCF's, by up to 0.6 eV, and some metals' were off by as large a share or more. A small shift whose initial- and final-state parts nearly cancel can be off by a larger one. A member with unlike atoms of an element gives the sort that its note names. Unless the quantity names an element, that atom can be of another element from one member to the next, as the one that binds comes first. Outside metals each face has its own zero, its vacuum level, so a change of binding energy between faces includes that of their potentials, and spectra wouldn't show it as it stands. Members can differ in their site and coverage, and their own records have the known errors."], "members": [{"member": "amorphous Al₂O₃ with 7.2 OH per nm²", "note": "1s of C in Hf(NEtMe)4, bonded to 2 H, N and C; counted from free Hf(NEtMe)4's C bonded to 2 H, N and C; its sort is unchecked against measurements", "r²SCAN": -0.23, "HSE06": -0.2, "PBEsol": -0.28}, {"member": "amorphous SiO₂ with 4.1 OH per nm²", "note": "1s of C in Hf(NEtMe)4, bonded to 2 H, N and C; the mean of 3 at 0.07 and 1 at 0.64 in r²SCAN; counted from free Hf(NEtMe)4's C bonded to 2 H, N and C; its sort is unchecked against measurements", "r²SCAN": 0.21, "HSE06": 0.22, "PBEsol": 0.16}, {"member": "amorphous InGaZnO₄ with 6.9 OH per nm²", "note": "1s of C in Hf(NEtMe)4, bonded to 2 H, N and C; counted from free Hf(NEtMe)4's C bonded to 2 H, N and C; its sort is unchecked against measurements", "r²SCAN": -0.58, "HSE06": -0.56, "PBEsol": -0.64}], "agreement": {"margin": 0.1, "all methods": {"on_each_member's_sign": {"agree": 3, "disagree": 0}, "on_each_pair's_order": {"agree": 3, "disagree": 0}}, "HSE06 against r²SCAN": {"on_each_member's_sign": {"agree": 3, "disagree": 0}, "on_each_pair's_order": {"agree": 3, "disagree": 0}, "mean_difference": 0.02, "mean_absolute_difference_as_percent_of_the_mean_size": 5.9, "mean_absolute_difference_in_changes_between_members_as_percent_of_their_mean_size": 2.5}, "PBEsol against r²SCAN": {"on_each_member's_sign": {"agree": 3, "disagree": 0}, "on_each_pair's_order": {"agree": 3, "disagree": 0}, "mean_difference": -0.0533, "mean_absolute_difference_as_percent_of_the_mean_size": 15.7, "mean_absolute_difference_in_changes_between_members_as_percent_of_their_mean_size": 1.3}}}, {"quantity": "shift from free Hf(NEtMe)4's C bonded to 3 H and C, in eV", "methods_and_checks": ["Plane-wave PAW DFT in VASP 6.6.1, as the difference of total energies with and without a core hole, corrected on a surface for the hole's periodic images. Each functional takes the same structure, which r²SCAN+rVV10 in our DFT code relaxed, mostly from a learned potential's proposal. Each element's binding energies are tied to one measured line, so the functionals' agreement on their size shows little, and it's their changes between members that test them. The runs have a frozen core, and on our test molecules r²SCAN's 2p shifts of Al, Si, P and S were on average 6 to 7% larger than all-electron PySCF's, by up to 0.6 eV, and some metals' were off by as large a share or more. A small shift whose initial- and final-state parts nearly cancel can be off by a larger one. A member with unlike atoms of an element gives the sort that its note names. Unless the quantity names an element, that atom can be of another element from one member to the next, as the one that binds comes first. Outside metals each face has its own zero, its vacuum level, so a change of binding energy between faces includes that of their potentials, and spectra wouldn't show it as it stands. Members can differ in their site and coverage, and their own records have the known errors."], "members": [{"member": "amorphous Al₂O₃ with 7.2 OH per nm²", "note": "1s of C in Hf(NEtMe)4, bonded to 3 H and C; the mean of 1 at -0.47 and 3 at 0.01 in r²SCAN; counted from free Hf(NEtMe)4's C bonded to 3 H and C; its sort is unchecked against measurements", "r²SCAN": -0.11, "HSE06": -0.11, "PBEsol": -0.11}, {"member": "amorphous SiO₂ with 4.1 OH per nm²", "note": "1s of C in Hf(NEtMe)4, bonded to 3 H and C; the mean of 2 at -0.31 and 2 at 0.28 in r²SCAN; counted from free Hf(NEtMe)4's C bonded to 3 H and C; its sort is unchecked against measurements", "r²SCAN": -0.01, "HSE06": 0.0, "PBEsol": -0.04}, {"member": "amorphous InGaZnO₄ with 6.9 OH per nm²", "note": "1s of C in Hf(NEtMe)4, bonded to 3 H and C; counted from free Hf(NEtMe)4's C bonded to 3 H and C; its sort is unchecked against measurements", "r²SCAN": -0.3, "HSE06": -0.27, "PBEsol": -0.32}], "agreement": {"margin": 0.1, "all methods": {"on_each_member's_sign": {"agree": 2, "disagree": 0, "too_close_to_tell": 1}, "on_each_pair's_order": {"agree": 2, "disagree": 0, "too_close_to_tell": 1}}, "HSE06 against r²SCAN": {"on_each_member's_sign": {"agree": 2, "disagree": 0, "too_close_to_tell": 1}, "on_each_pair's_order": {"agree": 2, "disagree": 0, "too_close_to_tell": 1}, "mean_difference": 0.0133, "mean_absolute_difference_as_percent_of_the_mean_size": 9.5, "mean_absolute_difference_in_changes_between_members_as_percent_of_their_mean_size": 10.3}, "PBEsol against r²SCAN": {"on_each_member's_sign": {"agree": 2, "disagree": 0, "too_close_to_tell": 1}, "on_each_pair's_order": {"agree": 2, "disagree": 0, "too_close_to_tell": 1}, "mean_difference": -0.0167, "mean_absolute_difference_as_percent_of_the_mean_size": 11.9, "mean_absolute_difference_in_changes_between_members_as_percent_of_their_mean_size": 10.3}}}, {"quantity": "shift from the substrate's own line, of a surface atom that the species has changed, in eV", "methods_and_checks": ["Plane-wave PAW DFT in VASP 6.6.1, as the difference of total energies with and without a core hole, corrected on a surface for the hole's periodic images. Each functional takes the same structure, which r²SCAN+rVV10 in our DFT code relaxed, mostly from a learned potential's proposal. Each element's binding energies are tied to one measured line, so the functionals' agreement on their size shows little, and it's their changes between members that test them. The runs have a frozen core, and on our test molecules r²SCAN's 2p shifts of Al, Si, P and S were on average 6 to 7% larger than all-electron PySCF's, by up to 0.6 eV, and some metals' were off by as large a share or more. A small shift whose initial- and final-state parts nearly cancel can be off by a larger one. A member with unlike atoms of an element gives the sort that its note names. Unless the quantity names an element, that atom can be of another element from one member to the next, as the one that binds comes first. Outside metals each face has its own zero, its vacuum level, so a change of binding energy between faces includes that of their potentials, and spectra wouldn't show it as it stands. Members can differ in their site and coverage, and their own records have the known errors."], "members": [{"member": "amorphous Al₂O₃ with 7.2 OH per nm²", "note": "1s of surface O bonded to H and 2 Al, and to Hf of the species; its sort is unchecked against measurements", "r²SCAN": 1.15, "HSE06": 1.16, "PBEsol": 1.07}, {"member": "amorphous SiO₂ with 4.1 OH per nm²", "note": "2p3/2 of surface Si bonded to 4 O, and to N of the species; its sort is unchecked against measurements", "r²SCAN": -0.31, "HSE06": -0.29, "PBEsol": -0.32}, {"member": "amorphous InGaZnO₄ with 6.9 OH per nm²", "note": "1s of surface O bonded to H and Ga, and to Hf of the species; its sort is unchecked against measurements", "r²SCAN": 1.69, "HSE06": 1.71, "PBEsol": 1.52}], "agreement": {"margin": 0.1, "all methods": {"on_each_member's_sign": {"agree": 3, "disagree": 0}, "on_each_pair's_order": {"agree": 3, "disagree": 0}}, "HSE06 against r²SCAN": {"on_each_member's_sign": {"agree": 3, "disagree": 0}, "on_each_pair's_order": {"agree": 3, "disagree": 0}, "mean_difference": 0.0167, "mean_absolute_difference_as_percent_of_the_mean_size": 1.6, "mean_absolute_difference_in_changes_between_members_as_percent_of_their_mean_size": 0.5}, "PBEsol against r²SCAN": {"on_each_member's_sign": {"agree": 3, "disagree": 0}, "on_each_pair's_order": {"agree": 3, "disagree": 0}, "mean_difference": -0.0867, "mean_absolute_difference_as_percent_of_the_mean_size": 8.3, "mean_absolute_difference_in_changes_between_members_as_percent_of_their_mean_size": 8.0}}}]}